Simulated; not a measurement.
{"formula": "AgZnNiF6", "space_group": "C2/c", "property": "shifts of the vibrations at Γ with pressure", "method": {"name": "harmonic modes at Γ, from force constants by displacements in r²SCAN+U, in cells with 2% less and more volume, with the shape and atoms relaxed, in the same magnetic order", "program": "The DFT code, with our own scripts for the modes and their slopes", "known_error": "We haven't tested a magnet's slopes against measurement, but in 14 insulators without moments, half of 62 measured slopes, all under 10 cm⁻¹ per GPa, were met within 0.4."}, "notes": ["A Grüneisen parameter is −d ln ν/d ln V, and a slope is that times the frequency over the bulk modulus, both at zero pressure and 0 K.", "In our tests, two codes' Grüneisen parameters differed by up to 0.15 for lines above 170 cm⁻¹, and mostly by up to 0.4 for those from 90 to 150, and none under 90 was compared. For a line near 90 cm⁻¹ that pressure softens fast, they were −5.9 and −4.4.", "Polar modes are taken at their transverse frequencies.", "The cell's angles change too, so the axes' changes needn't add up to the volume's.", "The remaining notes are on the crystal's structure and ground state.", "r²SCAN+U can choose the wrong magnetic order, or give one to a crystal that really has none."], "caution": "The crystal's structure or ground state is in some doubt; see the notes after the results.", "structure": {"cell": {"a": 5.152, "b": 9.213, "c": 9.528, "beta": 91.56}, "sites": [["Ag", "4a", 0, 0, 0], ["Zn", "4e", 0, 0.3167, 0.25], ["Ni", "4e", 0, 0.6482, 0.25], ["F", "8f", 0.1596, 0.4864, 0.363], ["F", "8f", 0.1832, 0.1534, 0.3682], ["F", "8f", 0.1872, 0.2013, 0.8585]], "relaxed_in": "r²SCAN+U (U = 2.4 eV on Ni)", "starting_structure": "a calculated one from the Alexandria database"}, "values": {"highest_mode_slope_cm-1_per_GPa": 6.9, "highest_mode_gruneisen_parameter": 1.07, "least_gruneisen_parameter_of_modes_from_50_cm-1": -1.0, "modes": [{"frequency_cm-1": 74, "symmetry": "Bg", "allowed_in": "Raman", "gruneisen_parameter": 0.7, "slope_cm-1_per_GPa": 0.7, "kinetic_energy_and_motion": "F 48%, Zn 31%, Ni 21%"}, {"frequency_cm-1": 81, "symmetry": "Ag", "allowed_in": "Raman", "gruneisen_parameter": 2.9, "slope_cm-1_per_GPa": 3.2, "kinetic_energy_and_motion": "F 45%, Zn 28%, Ni 27%"}, {"frequency_cm-1": 94, "symmetry": "Bu", "allowed_in": "infrared", "gruneisen_parameter": 1.9, "slope_cm-1_per_GPa": 2.4, "kinetic_energy_and_motion": "Ag 79%, F 20%"}, {"frequency_cm-1": 104, "symmetry": "Au", "allowed_in": "infrared", "gruneisen_parameter": 1.4, "slope_cm-1_per_GPa": 1.9, "kinetic_energy_and_motion": "Ag 77%, F 20%"}, {"frequency_cm-1": 106, "symmetry": "Bg", "allowed_in": "Raman", "gruneisen_parameter": 0.8, "slope_cm-1_per_GPa": 1.2, "kinetic_energy_and_motion": "F 47%, Zn 44%"}, {"frequency_cm-1": 117, "symmetry": "Bu", "allowed_in": "infrared", "gruneisen_parameter": -1.0, "slope_cm-1_per_GPa": -1.6, "kinetic_energy_and_motion": "F 44%, Zn 24%, Ag 16%"}, {"frequency_cm-1": 121, "symmetry": "Bg", "allowed_in": "Raman", "gruneisen_parameter": -0.8, "slope_cm-1_per_GPa": -1.2, "kinetic_energy_and_motion": "Ni 44%, Zn 34%, F 23%"}, {"frequency_cm-1": 125, "symmetry": "Au", "allowed_in": "infrared", "gruneisen_parameter": 1.8, "slope_cm-1_per_GPa": 3.1, "kinetic_energy_and_motion": "Ag 52%, F 41%"}, {"frequency_cm-1": 130, "symmetry": "Bu", "allowed_in": "infrared", "gruneisen_parameter": 0.2, "slope_cm-1_per_GPa": 0.3, "kinetic_energy_and_motion": "F 60%"}, {"frequency_cm-1": 138, "symmetry": "Bu", "allowed_in": "infrared", "gruneisen_parameter": -0.7, "slope_cm-1_per_GPa": -1.3, "kinetic_energy_and_motion": "F 43%, Ag 32%, Zn 21%"}, {"frequency_cm-1": 142, "symmetry": "Ag", "allowed_in": "Raman", "gruneisen_parameter": 0.2, "slope_cm-1_per_GPa": 0.3, "kinetic_energy_and_motion": "F 93%"}, {"frequency_cm-1": 148, "symmetry": "Au", "allowed_in": "infrared", "gruneisen_parameter": 0.3, "slope_cm-1_per_GPa": 0.5, "kinetic_energy_and_motion": "Ag 59%, F 33%"}, {"frequency_cm-1": 154, "symmetry": "Bg", "allowed_in": "Raman", "gruneisen_parameter": 0.7, "slope_cm-1_per_GPa": 1.6, "kinetic_energy_and_motion": "F 91%"}, {"frequency_cm-1": 170, "symmetry": "Bu", "allowed_in": "infrared", "gruneisen_parameter": 0.61, "slope_cm-1_per_GPa": 1.4, "kinetic_energy_and_motion": "Zn 41%, Ag 36%, F 22%"}, {"frequency_cm-1": 175, "symmetry": "Au", "allowed_in": "infrared", "gruneisen_parameter": 0.4, "slope_cm-1_per_GPa": 1.0, "kinetic_energy_and_motion": "F 46%, Ag 39%"}, {"frequency_cm-1": 193, "symmetry": "Bg", "allowed_in": "Raman", "gruneisen_parameter": 0.9, "slope_cm-1_per_GPa": 2.4, "kinetic_energy_and_motion": "F 81%, Zn 17%"}, {"frequency_cm-1": 197, "symmetry": "Au", "allowed_in": "infrared", "gruneisen_parameter": -0.04, "slope_cm-1_per_GPa": -0.1, "kinetic_energy_and_motion": "F 62%, Zn 27%"}, {"frequency_cm-1": 201, "symmetry": "Bu", "allowed_in": "infrared", "gruneisen_parameter": 0.13, "slope_cm-1_per_GPa": 0.4, "kinetic_energy_and_motion": "F 87%"}, {"frequency_cm-1": 206, "symmetry": "Ag", "allowed_in": "Raman", "gruneisen_parameter": 1.04, "slope_cm-1_per_GPa": 2.9, "kinetic_energy_and_motion": "F 58%, Zn 41%"}, {"frequency_cm-1": 216, "symmetry": "Au", "allowed_in": "infrared", "gruneisen_parameter": -0.01, "slope_cm-1_per_GPa": 0.0, "kinetic_energy_and_motion": "F 94%"}, {"frequency_cm-1": 221, "symmetry": "Bg", "allowed_in": "Raman", "gruneisen_parameter": 1.21, "slope_cm-1_per_GPa": 3.6, "kinetic_energy_and_motion": "F 71%, Ni 24%"}, {"frequency_cm-1": 224, "symmetry": "Ag", "allowed_in": "Raman", "gruneisen_parameter": 0.76, "slope_cm-1_per_GPa": 2.3, "kinetic_energy_and_motion": "F 81%"}, {"frequency_cm-1": 231, "symmetry": "Bu", "allowed_in": "infrared", "gruneisen_parameter": 1.05, "slope_cm-1_per_GPa": 3.3, "kinetic_energy_and_motion": "F 40%, Ni 33%, Ag 20%"}, {"frequency_cm-1": 238, "symmetry": "Au", "allowed_in": "infrared", "gruneisen_parameter": 0.93, "slope_cm-1_per_GPa": 3.0, "kinetic_energy_and_motion": "F 35%, Zn 30%, Ni 25%"}, {"frequency_cm-1": 239, "symmetry": "Bg", "allowed_in": "Raman", "gruneisen_parameter": 0.25, "slope_cm-1_per_GPa": 0.8, "kinetic_energy_and_motion": "F 93%; stretches Zn–F"}, {"frequency_cm-1": 241, "symmetry": "Ag", "allowed_in": "Raman", "gruneisen_parameter": 0.65, "slope_cm-1_per_GPa": 2.1, "kinetic_energy_and_motion": "F 66%, Ni 23%"}, {"frequency_cm-1": 246, "symmetry": "Bu", "allowed_in": "infrared", "gruneisen_parameter": 0.57, "slope_cm-1_per_GPa": 1.9, "kinetic_energy_and_motion": "F 46%, Ni 32%, Zn 16%"}, {"frequency_cm-1": 253, "symmetry": "Bg", "allowed_in": "Raman", "gruneisen_parameter": 0.51, "slope_cm-1_per_GPa": 1.8, "kinetic_energy_and_motion": "F 40%, Ni 37%, Zn 23%"}, {"frequency_cm-1": 270, "symmetry": "Ag", "allowed_in": "Raman", "gruneisen_parameter": 1.28, "slope_cm-1_per_GPa": 4.7, "kinetic_energy_and_motion": "F 100%; stretches Zn–F"}, {"frequency_cm-1": 275, "symmetry": "Au", "allowed_in": "infrared", "gruneisen_parameter": 1.3, "slope_cm-1_per_GPa": 4.8, "kinetic_energy_and_motion": "F 95%; stretches Zn–F"}, {"frequency_cm-1": 289, "symmetry": "Bu", "allowed_in": "infrared", "gruneisen_parameter": 1.27, "slope_cm-1_per_GPa": 5.0, "kinetic_energy_and_motion": "F 75%"}, {"frequency_cm-1": 302, "symmetry": "Bg", "allowed_in": "Raman", "gruneisen_parameter": 1.19, "slope_cm-1_per_GPa": 4.9, "kinetic_energy_and_motion": "F 97%; stretches Ni–F"}, {"frequency_cm-1": 317, "symmetry": "Bu", "allowed_in": "infrared", "gruneisen_parameter": 1.61, "slope_cm-1_per_GPa": 7.0, "kinetic_energy_and_motion": "F 79%, Ni 16%; stretches Zn–F and Ni–F"}, {"frequency_cm-1": 318, "symmetry": "Ag", "allowed_in": "Raman", "gruneisen_parameter": 1.18, "slope_cm-1_per_GPa": 5.1, "kinetic_energy_and_motion": "F 98%; stretches Ni–F"}, {"frequency_cm-1": 323, "symmetry": "Bg", "allowed_in": "Raman", "gruneisen_parameter": 1.47, "slope_cm-1_per_GPa": 6.5, "kinetic_energy_and_motion": "F 79%, Ni 18%; stretches Ni–F and Zn–F"}, {"frequency_cm-1": 330, "symmetry": "Ag", "allowed_in": "Raman", "gruneisen_parameter": 1.01, "slope_cm-1_per_GPa": 4.5, "kinetic_energy_and_motion": "F 88%; stretches Zn–F"}, {"frequency_cm-1": 331, "symmetry": "Au", "allowed_in": "infrared", "gruneisen_parameter": 1.29, "slope_cm-1_per_GPa": 5.8, "kinetic_energy_and_motion": "F 90%; stretches Zn–F and Ni–F"}, {"frequency_cm-1": 364, "symmetry": "Bu", "allowed_in": "infrared", "gruneisen_parameter": 1.65, "slope_cm-1_per_GPa": 8.2, "kinetic_energy_and_motion": "F 90%"}, {"frequency_cm-1": 379, "symmetry": "Au", "allowed_in": "infrared", "gruneisen_parameter": 1.28, "slope_cm-1_per_GPa": 6.6, "kinetic_energy_and_motion": "F 74%, Ni 21%; stretches Ni–F"}, {"frequency_cm-1": 387, "symmetry": "Ag", "allowed_in": "Raman", "gruneisen_parameter": 0.84, "slope_cm-1_per_GPa": 4.4, "kinetic_energy_and_motion": "F 88%; stretches Ni–F"}, {"frequency_cm-1": 399, "symmetry": "Bg", "allowed_in": "Raman", "gruneisen_parameter": 0.91, "slope_cm-1_per_GPa": 4.9, "kinetic_energy_and_motion": "F 77%, Ni 19%; stretches Ni–F"}, {"frequency_cm-1": 402, "symmetry": "Bu", "allowed_in": "infrared", "gruneisen_parameter": 1.15, "slope_cm-1_per_GPa": 6.3, "kinetic_energy_and_motion": "F 70%, Ni 21%; stretches Ni–F"}, {"frequency_cm-1": 407, "symmetry": "Au", "allowed_in": "infrared", "gruneisen_parameter": 0.78, "slope_cm-1_per_GPa": 4.3, "kinetic_energy_and_motion": "F 99%"}, {"frequency_cm-1": 411, "symmetry": "Bu", "allowed_in": "infrared", "gruneisen_parameter": 0.73, "slope_cm-1_per_GPa": 4.1, "kinetic_energy_and_motion": "F 75%; stretches Ni–F and Zn–F"}, {"frequency_cm-1": 419, "symmetry": "Ag", "allowed_in": "Raman", "gruneisen_parameter": 0.76, "slope_cm-1_per_GPa": 4.3, "kinetic_energy_and_motion": "F 83%, Ni 17%; stretches Ni–F"}, {"frequency_cm-1": 437, "symmetry": "Bg", "allowed_in": "Raman", "gruneisen_parameter": 0.83, "slope_cm-1_per_GPa": 4.9, "kinetic_energy_and_motion": "F 84%; stretches Zn–F and Ni–F"}, {"frequency_cm-1": 440, "symmetry": "Au", "allowed_in": "infrared", "gruneisen_parameter": 1.31, "slope_cm-1_per_GPa": 7.8, "kinetic_energy_and_motion": "F 87%; stretches Ni–F"}, {"frequency_cm-1": 454, "symmetry": "Ag", "allowed_in": "Raman", "gruneisen_parameter": 1.21, "slope_cm-1_per_GPa": 7.4, "kinetic_energy_and_motion": "F 100%"}, {"frequency_cm-1": 454, "symmetry": "Bu", "allowed_in": "infrared", "gruneisen_parameter": 0.94, "slope_cm-1_per_GPa": 5.8, "kinetic_energy_and_motion": "F 83%; stretches Zn–F"}, {"frequency_cm-1": 461, "symmetry": "Bg", "allowed_in": "Raman", "gruneisen_parameter": 0.63, "slope_cm-1_per_GPa": 4.0, "kinetic_energy_and_motion": "F 68%, Zn 16%, Ni 16%; stretches Zn–F and Ni–F"}, {"frequency_cm-1": 475, "symmetry": "Au", "allowed_in": "infrared", "gruneisen_parameter": 1.07, "slope_cm-1_per_GPa": 6.9, "kinetic_energy_and_motion": "F 92%"}], "bulk_modulus_GPa": 74, "percent_change_of_axes_for_1_percent_of_volume": {"a": 0.1, "b": 0.2, "c": 0.7}}, "ground_state": {"method": "r²SCAN+U", "program": "dft", "energy_above_hull_meV_per_atom": 32, "magnetic_order": "ferrimagnetic", "kind_of_order_is_decided_in_this_method": false}, "notes_on_the_results": {"notes": ["A separate calculation of its harmonic spectrum, by frozen waves, found no imaginary mode at its own wavevectors.", "The remaining notes are on the crystal's structure and ground state.", "The crystal's relaxation began in space group P-31c with 18 atoms in the primitive cell, and didn't keep that symmetry.", "The magnetic order is undecided, since the lowest states are too close to rank with confidence.", "The gap depends on the order: in r²SCAN+U and on the same k-points, another state, with opposed spins and no net moment, has a gap that is 0.15 eV wider.", "The crystal has moments on Ag, which has no U, and in our tests on such compounds the gap in r²SCAN+U was typically a third of HSE06's."]}, "run_times": {"this_property": ["r²SCAN+U relaxation in a fixed cell, 9 runs (36 atoms, 90 k-points, spin-polarised): from 74 s (2 steps) to 3.1 min (5 steps) on 16 vCPUs (AMD EPYC), summing to 19 min.", "r²SCAN+U finite-difference Γ-point phonons with their ground state, 3 runs (36 atoms, 90 k-points, spin-polarised): 17 to 51 min each on 16 vCPUs, summing to 2.0 h.", "Together these used 36 vCPU-hours."]}}